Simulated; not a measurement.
{"formula": "Ag2CdSiSe2S2", "space_group": "Fmm2", "property": "Pockels effect", "method": {"name": "r²SCAN perturbation theory for χ⁽²⁾, the Raman tensors, the Born charges and the vibrations at Γ, in a clamped cell at 0 K and at low optical frequency", "program": "The DFT code, with our own scripts for combining those by Veithen, Gonze and Ghosez's formula", "known_error": "In our tests on three crystals whose gaps in r²SCAN are under 1.5 eV, CdSe's r was 0.9 times the measured one, GaAs's 1.4 times, and CuCl's had the wrong sign."}, "notes": ["r is in Voigt's notation, with x, y and z along a, b and c. Symmetry gives the entries that aren't listed, and all change sign in the inverted crystal.", "Each largest value is over all polarisations of the light and directions of the field. The field's sense, which isn't given, is the one that makes r positive, and its parts' signs follow that.", "A field E changes the refractive index n by −n³rE/2.", "The remaining notes are on the crystal's structure and ground state.", "r²SCAN puts Cu's and Ag's filled d levels too high, so such a compound's gap is typically 0.6 to 1.1 eV too narrow, and can close."], "values": {"largest_r_pm_per_V": 3.17, "largest_n3r_pm_per_V": 50.8, "largest_n3r_over_the_permittivity_along_the_field_pm_per_V": 5.33, "of_the_largest_r": {"light_polarised": "at θ = 50° from z and φ = 0° from x", "field": "at θ = 67° from z and φ = 0° from x", "electrons_part_pm_per_V": 0.85, "ions_part_pm_per_V": 2.32, "clamped_permittivity_along_the_field": 9.86, "vibrations_that_give_most": [{"frequency_cm-1": 123, "part_pm_per_V": 1.76, "kinetic_energy": "49% on Se, 32% on Ag and 13% on Cd"}, {"frequency_cm-1": 65, "part_pm_per_V": 0.57, "kinetic_energy": "89% on Ag"}]}, "of_the_largest_n3r_over_the_permittivity": {"light_polarised": "at θ = 71° from z and φ = 90° from x", "field": "at θ = 24° from z and φ = 90° from x", "refractive_index": 2.581, "r_pm_per_V": 2.76, "electrons_part_pm_per_V": 1.63, "ions_part_pm_per_V": 1.12, "clamped_permittivity_along_the_field": 8.89, "vibrations_that_give_most": [{"frequency_cm-1": 132, "part_pm_per_V": 0.56, "kinetic_energy": "50% on Ag and 34% on Se"}, {"frequency_cm-1": 253, "part_pm_per_V": 0.39, "kinetic_energy": "73% on S and 24% on Se"}]}, "r_pm_per_V": {"r51": 2.97, "r23": -2.64, "r42": -2.36, "r13": 2.2, "r33": -0.12}, "electrons_parts_pm_per_V": {"r51": 0.77, "r23": -1.51, "r42": -1.54, "r13": 0.81, "r33": -0.22}, "ions_parts_pm_per_V": {"r51": 2.19, "r23": -1.14, "r42": -0.82, "r13": 1.39, "r33": 0.09}, "refractive_indices_for_light_polarised": {"along a": 2.494, "along b": 2.584, "along c": 2.557}}, "structure": {"cell": {"a": 7.944, "b": 8.165, "c": 11.811}, "sites": [["Ag", "8b", 0.25, 0.25, 0], ["Cd", "4a", 0, 0, 0.2357], ["Si", "4a", 0, 0, 0.7329], ["Se", "8c", 0, 0.2212, 0.8516], ["S", "8d", 0.2168, 0, 0.6246]], "relaxed_in": "r²SCAN", "starting_structure": "a calculated one from the Open Quantum Materials Database"}, "ground_state": {"method": "r²SCAN", "program": "dft", "energy_above_hull_meV_per_atom": 38, "magnetic_order": "none"}, "notes_on_the_results": {"notes": ["The electrons' response keeps r²SCAN's own gap, which is about 0.9 eV on its k-mesh, though a mesh can miss the band edges. The cell is clamped, as above its acoustic resonances, so the part that a piezoelectric strain adds is left out.", "The product n³r is largest for about the same light and field as r."]}, "run_times": {"this_property": ["r²SCAN DFPT Raman tensors and χ⁽²⁾ with their ground state (8 atoms, 4×4×4 k-mesh, 10×10×10 k-mesh for the density and further k-points of its own for the field's response): 9.6 min on 16 vCPUs (AMD EPYC).", "r²SCAN DFPT Γ-point phonons, permittivity and Born charges with their ground state (8 atoms, 128 k-points, 432-point k-mesh for the density and further k-points of its own for the field's response): 88 s on 16 vCPUs (AMD EPYC).", "Together these used 3.0 vCPU-hours."]}}